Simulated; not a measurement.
{"formula": "Ca2BiZnO5", "space_group": "Cmc2_1", "property": "a calculation that gave no result", "of": {"calculation": "the phonons' Boltzmann equation", "settings": {"functional": "r2SCAN", "temperature": 300, "grain": 100}}, "method": {"name": "the phonons' Boltzmann equation, for the crystal as relaxed in r²SCAN", "program": "dft"}, "notes": ["The remaining notes are on the crystal's structure and ground state.", "The gap of an oxide of Zn, Cd, In or tetravalent Sn in r²SCAN is often half the real one.", "r²SCAN can choose the wrong magnetic order, or give one to a crystal that really has none."], "caution": "The crystal's structure or ground state is in some doubt; see the notes after the results.", "structure": {"cell": {"a": 3.333, "b": 13.504, "c": 11.01}, "sites": [["Ca", "4a", 0, 0.1179, 0], ["Ca", "4a", 0, 0.1185, 0.4881], ["Bi", "4a", 0, 0.2397, 0.7281], ["Zn", "4a", 0, 0.4921, 0.2563], ["O", "4a", 0, 0.0771, 0.7059], ["O", "4a", 0, 0.2687, 0.3737], ["O", "4a", 0, 0.2795, 0.0887], ["O", "4a", 0, 0.3896, 0.6536], ["O", "4a", 0, 0.4911, 0.9326]], "relaxed_in": "r²SCAN", "starting_structure": "a calculated one from the Alexandria database"}, "ground_state": {"method": "r²SCAN", "program": "dft", "energy_above_hull_meV_per_atom": 106, "magnetic_order": "antiferromagnetic"}, "notes_on_the_results": {"notes": ["The conductivity isn't settled, since in 2 of the first 2 pairs of displaced supercells the electrons settled with other magnetic moments than the crystal's at rest.", "The remaining notes are on the crystal's structure and ground state.", "The ground state's band edges weren't searched for again with spin–orbit coupling, so its gap with that may be too wide.", "By the formula's charges, its Bi has a partly filled s shell, so in the real crystal those ions may split into two valences, and have no moments. In our tests the lowest forms of BaBiO₃, SrBiO₃ and BiO₂ had two Bi sites and no moments."]}, "run_times": {"this_calculation": ["Drawing of randomly displaced supercells: 3 s on 4 vCPUs (AMD EPYC).", "r²SCAN single point, 4 runs (spin-polarised): from 3.3 min (108 atoms, 18 k-points) to 9.7 min (180 atoms, 12 k-points) on 16 vCPUs, summing to 22 min.", "Together these used 5.9 vCPU-hours."]}}